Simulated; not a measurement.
{"formula": "LiGd4CuO8", "space_group": "Cmmm", "property": "magnetic ground state among collinear orders", "method": {"name": "r²SCAN", "program": "dft", "known_error": "On compounds whose moments are Gd's in our tests, it told rightly whether a magnet has a net moment or is an antiferromagnet in 74 of 88, and gave a net moment to 14 of the 68 antiferromagnets. Its competing phases and elements may have used any of our builds. Put on one zero, their energies agreed within 0.13 meV per atom in nine of ten, but about one magnetic run in fifty ended in another state."}, "notes": ["The moments are spins alone, and a site's is that within a sphere whose radius is about 0.4 of its atom's shortest bond.", "A label such as Gd1 counts that element's sites, in the structure's order."], "caution": "Some of these results are doubtful; see the notes after them.", "values": {"magnetic_order": "antiferromagnetic", "kind_of_order_is_decided_in_this_method": true, "net_moment_μB_per_formula_unit": 0.0, "site_moments_μB": {"Gd1": [6.85, -6.85], "Gd2": [6.85, -6.85]}, "list_of_orders": [{"order": "the ground state's order (spins opposed in all of the Gd1–Gd1 pairs at 3.52 Å, all of the Gd2–Gd2 pairs at 3.53 Å, all at 3.63 Å, all of the Gd1–Gd2 pairs at 3.63 Å and all at 5.24 Å)", "energy_meV_per_magnetic_atom": -4.8}, {"order": "spins opposed in none of the Gd1–Gd1 pairs at 3.52 Å, none of the Gd2–Gd2 pairs at 3.53 Å, all at 3.63 Å, all of the Gd1–Gd2 pairs at 3.63 Å and none at 5.24 Å", "energy_meV_per_magnetic_atom": -4.4}, {"order": "spins opposed in all of the Gd1–Gd1 pairs at 3.52 Å, all of the Gd2–Gd2 pairs at 3.53 Å, all at 3.63 Å, half of the Gd1–Gd2 pairs at 3.63 Å and half at 5.24 Å", "energy_meV_per_magnetic_atom": -4.1}, {"order": "parallel spins", "energy_meV_per_magnetic_atom": 0}]}, "structure": {"cell": {"a": 5.479, "b": 11.816, "c": 5.479}, "sites": [["Li", "2a", 0, 0, 0], ["Gd", "4i", 0, 0.3511, 0], ["Gd", "4j", 0, 0.1494, 0.5], ["Cu", "2c", 0.5, 0, 0.5], ["O", "8m", 0.25, 0.25, 0.2491], ["O", "8o", 0.2617, 0, 0.262]], "relaxed_in": "r²SCAN", "starting_structure": "a calculated one, made by putting other elements into a structure from the Materials Project or the Crystallography Open Database and relaxing it with the learned potential PET-OMat"}, "ground_state": {"method": "r²SCAN", "program": "dft", "energy_above_hull_meV_per_atom": 11}, "notes_on_the_results": {"notes": ["By their coarse meshes of k-points, the list's energies can be several meV off.", "Spins are opposed in all of the Gd1–Gd1 pairs at 3.52 Å and in all of the Gd2–Gd2 pairs at 3.53 Å. The spins form alternating (010) layers, 2.4 to 3.5 Å apart. The pairs that O bridges at over 140° are Gd–O–Gd at 5.24 Å (176°), all opposed.", "This is the lowest state found from 26 collinear starts. The list's distances and energies, per Gd, are from rougher runs with fewer k-points, on the structure relaxed from parallel spins. With the full k-points, and relaxed only where that promised a gain, this state lies 4.8 meV per Gd below parallel spins. Relaxing this order promised next to no gain, so its structure is the one to which the parallel start relaxed. The list leaves out further states, from −4.0 up.", "At its size, the gap in r²SCAN is typically 20 to 40% too narrow, by our tests, and can be under half the real one."]}}